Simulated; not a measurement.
{"formula": "MgAl2SiN4", "space_group": "I-42m", "property": "electronic permittivity and Born charges", "method": {"name": "HSE06 perturbation theory, with the ions held, on the structure from r²SCAN", "program": "dft", "known_error": "In our tests of HSE06 on 19 crystals without moments, the electronic permittivity was typically 2% from the measured one, and at worst 35% too low."}, "notes": ["The indices and the reflectance, at normal incidence, hold well below the gap and above the vibrations, and the polarisability is by Clausius and Mossotti's relation. A single permittivity is a mean over directions, and the single index and the reflectance follow from the mean electronic permittivity. The principal indices are listed lowest first, and the birefringence is their spread.", "Tensors have x along a and y in the plane of a and b, and a Born tensor is that of the atom at its site's listed position, with a row for each direction of the field.", "The structure's stability wasn't tested in HSE06.", "The remaining notes are on the crystal's structure and ground state.", "The gap in r²SCAN is typically 20 to 30% too narrow, by our tests."], "values": {"electronic_permittivity": 4.15, "refractive_index": 2.04, "principal_refractive_indices": [2.025, 2.025, 2.058], "birefringence": 0.033, "reflectance_below_the_gap": 0.116, "electronic_polarisability_Å3_per_formula_unit": 10.3, "electronic_permittivity_tensor": [[4.1, 0, 0], [0, 4.1, 0], [0, 0, 4.24]], "born_charges_e": [{"site": "Mg", "mean": 1.94, "tensor": [[1.94, 0, 0], [0, 1.94, 0], [0, 0, 1.92]]}, {"site": "Al", "mean": 2.6, "tensor": [[2.63, 0.15, 0], [-0.15, 2.63, 0], [0, 0, 2.54]]}, {"site": "Si", "mean": 3.03, "tensor": [[2.84, 0, 0], [0, 2.84, 0], [0, 0, 3.39]]}, {"site": "N", "mean": -2.54, "tensor": [[-2.51, 0, 0.34], [0, -2.51, 0.34], [0.31, 0.31, -2.6]]}]}, "structure": {"cell": {"a": 4.466, "c": 8.417}, "sites": [["Mg", "2a", 0, 0, 0], ["Al", "4d", 0, 0.5, 0.25], ["Si", "2b", 0, 0, 0.5], ["N", "8i", 0.2211, 0.2211, 0.3737]], "relaxed_in": "r²SCAN", "starting_structure": "a calculated one from the Alexandria database"}, "ground_state": {"method": "r²SCAN", "program": "dft", "energy_above_hull_meV_per_atom": 43, "magnetic_order": "none"}, "run_times": {"this_property": ["HSE06 single point (8 atoms, 32 k-points): 7 s on 16 vCPUs (AMD EPYC).", "HSE06 DFPT permittivity and Born charges with their ground state (8 atoms, 32 k-points): 66 s on 16 vCPUs (AMD EPYC).", "HSE06 DFPT permittivity and Born charges with their ground state (8 atoms, 147 k-points): 5.5 min on 32 vCPUs (Intel Xeon).", "Together these used 3.3 vCPU-hours."]}}